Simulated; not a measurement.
{"formula": "In2O3", "space_group": "Pbca", "property": "electric field gradients and quadrupole couplings", "method": {"name": "r²SCAN", "program": "dft", "known_error": "In our tests on 74 crystals, 83 quadrupole couplings of various elements lay typically 10% from the measured ones, and within 25% four times in five, though small ones can be far off."}, "notes": ["The gradients are for atoms at rest. Vzz is the tensor's principal value of largest size. A coupling is the size of eQVzz/h, for the isotope's tabulated quadrupole moment Q (Stone, IAEA, INDC(NDS)-0833, 2021). A site's number counts its element's sites in the structure's order.", "Spin–orbit coupling is left out, which can move the gradients at and beside In. In our tests it moved some heavy elements' by next to nothing, and Bi's in Bi₂Se₃ by over half.", "The remaining notes are on the crystal's structure and ground state.", "A real form can lie above another if it is made at high pressure or temperature. DFT can also misrank two forms, as r²SCAN puts rutile above anatase, and hcp Co above bcc.", "The gap of an oxide of Zn, Cd, In or tetravalent Sn in r²SCAN is often half the real one."], "caution": "The crystal's structure or ground state is in some doubt; see the notes after the results.", "values": {"sites": {"In1": {"Vzz_1e21_V_per_m2": 5.58, "asymmetry": 0.45, "Vzz_axis": "at 74° to its shortest bond (to O)", "isotope": "115In", "quadrupole_coupling_size_MHz": 104, "highest_NQR_line_MHz": 17.1}, "In2": {"Vzz_1e21_V_per_m2": 6.22, "asymmetry": 0.19, "Vzz_axis": "at 64° to its shortest bond (to O)", "isotope": "115In", "quadrupole_coupling_size_MHz": 116, "highest_NQR_line_MHz": 19.3}, "O1": {"Vzz_1e21_V_per_m2": -4.26, "asymmetry": 0.1, "isotope": "17O", "quadrupole_coupling_size_MHz": 2.64, "highest_NQR_line_MHz": 0.789}, "O2": {"Vzz_1e21_V_per_m2": -4.33, "asymmetry": 0.44, "isotope": "17O", "quadrupole_coupling_size_MHz": 2.68, "highest_NQR_line_MHz": 0.777}, "O3": {"Vzz_1e21_V_per_m2": -3.64, "asymmetry": 0.23, "isotope": "17O", "quadrupole_coupling_size_MHz": 2.25, "highest_NQR_line_MHz": 0.668}}}, "structure": {"cell": {"a": 5.515, "b": 5.701, "c": 15.948}, "sites": [["In", "8c", 0.0001, 0.2026, 0.0707], ["In", "8c", 0.0025, 0.2432, 0.8182], ["O", "8c", 0.141, 0.1218, 0.2018], ["O", "8c", 0.1468, 0.6588, 0.5523], ["O", "8c", 0.2058, 0.5246, 0.8753]], "relaxed_in": "r²SCAN", "starting_structure": "a calculated one from the Materials Project"}, "ground_state": {"method": "r²SCAN", "program": "dft", "energy_above_hull_meV_per_atom": 32, "magnetic_order": "none"}, "notes_on_the_results": {"notes": ["By Löwdin's projections, In1's p orbital along the axis of Vzz holds 0.37 electrons, and the two across it 0.39 each on average; In2's p orbital along the axis of Vzz holds 0.36 electrons, and the two across it 0.39 each on average. These counts move charge from anions to cations, so they compare only between sites with like neighbours, and to about 0.03 electron. In our tests an imbalance of under 0.2 electron followed the gradient poorly.", "The remaining notes are on the crystal's structure and ground state.", "The crystal lies 32 meV per atom above another structure of this formula, a measured one (COD 2310009) in space group Ia-3."]}, "run_times": {"this_property": ["r²SCAN single point with electric field gradients (40 atoms, 80 k-points): 14 s on 16 vCPUs (AMD EPYC).", "r²SCAN single point (40 atoms, 80 k-points): 25 s on 16 vCPUs (AMD EPYC).", "Together these used 10 vCPU-minutes."]}}